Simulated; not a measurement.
{"formula": "La2H4Se", "space_group": "R-3m", "property": "Bader charges", "method": {"name": "r²SCAN, with Bader's analysis of the density", "program": "our DFT code", "known_error": "In our tests on over 100 crystals, our DFT code's and VASP's mean charges of an element differed by 0.01 e in the median, and by about 0.3 e at most, in perchlorates, where our DFT code's match a calculation with all the electrons."}, "notes": ["A Bader charge is not an oxidation state: in a salt it's usually smaller, and in an alloy it also counts how the atoms share the space.", "Our own script averages the atoms' charges, and gives any maximum of the density on a bond between two like atoms of a non-metal or metalloid to those atoms.", "The remaining notes are on the crystal's structure and ground state.", "The gap in r²SCAN is typically 20 to 30% too narrow, by our tests."], "values": {"mean_charges_e": {"La": 1.87, "H": -0.63, "Se": -1.22}, "mean_basin_volumes_Å3": {"La": 20.4, "H": 9.2, "Se": 30.3}}, "structure": {"cell": {"a": 4.054, "c": 22.741}, "sites": [["La", "6c", 0, 0, 0.2431], ["H", "6c", 0, 0, 0.1361], ["H", "6c", 0, 0, 0.4328], ["Se", "3a", 0, 0, 0]], "relaxed_in": "r²SCAN", "starting_structure": "a calculated one, made by putting other elements into a structure from the Materials Project or the Crystallography Open Database and relaxing it with the learned potential PET-OMat"}, "ground_state": {"method": "r²SCAN", "program": "our DFT code", "energy_above_hull_meV_per_atom": 0, "magnetic_order": "none"}, "run_times": {"this_property": ["Our DFT code, r²SCAN single point with Bader charges (7 atoms, 392 k-points): 12 s on 4 vCPUs (Intel Xeon)."]}}